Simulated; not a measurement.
{"formula": "UNp2HfN4", "space_group": "P2/m", "property": "Bader charges", "method": {"name": "r²SCAN, with Bader's analysis of the density", "program": "our DFT code", "known_error": "In our tests on over 100 crystals, our DFT code's and VASP's mean charges of an element differed by 0.01 e in the median, and by about 0.3 e at most, in perchlorates, where our DFT code's match a calculation with all the electrons."}, "notes": ["Sites are numbered by element in the order of the structure's list, and are given only where an element's atoms differ by 0.05 e or more.", "A Bader charge is not an oxidation state: in a salt it's usually smaller, and in an alloy it also counts how the atoms share the space.", "Our own script averages the atoms' charges, and gives any maximum of the density on a bond between two like atoms of a non-metal or metalloid to those atoms.", "Electrons between the atoms, as in an electride, count as an atom's unless the density has a maximum there.", "The values leave out spin–orbit coupling.", "The remaining notes are on the crystal's structure and ground state.", "A partly filled 5f shell has several states in r²SCAN, and a calculation can end in one that is up to 0.1 eV per atom above the lowest, with another gap and another ranking of the magnetic orders. In our tests, r²SCAN's volumes for metals with moments on uranium, plutonium or americium ran from 6% too small to 15% too large. In our tests against measurement, r²SCAN bound U₂N₃ too strongly, by 0.12 to 0.15 eV per atom, though it had UN's formation energy right.", "The ground state's moments on uranium and neptunium are the spins alone, without the orbital moments that spin–orbit coupling brings. The real moments on uranium and neptunium, and their order, may be quite different, and in many such metals they vanish.", "DFT can miss strong correlation in the 5f bands of uranium and neptunium, so the real states at the Fermi level may be quite different.", "r²SCAN can give a metal moments that are too large, or that the real one lacks, and can choose the wrong order."], "structure": {"cell": {"a": 5.894, "b": 3.366, "c": 5.91, "beta": 108.75}, "sites": [["U", "1a", 0, 0, 0], ["Np", "1f", 0, 0.5, 0.5], ["Np", "1g", 0.5, 0, 0.5], ["Hf", "1e", 0.5, 0.5, 0], ["N", "2m", 0.269, 0, 0.7795], ["N", "2n", 0.2573, 0.5, 0.2255]], "relaxed_in": "r²SCAN", "starting_structure": "a calculated one from the Alexandria database"}, "values": {"mean_charges_e": {"U": 1.89, "Np": 1.54, "Hf": 2.15, "N": -1.78}, "charges_of_unlike_sites_e": {"Np1": 1.45, "Np2": 1.63}, "mean_basin_volumes_Å3": {"U": 16.7, "Np": 18.0, "Hf": 11.3, "N": 11.7}}, "ground_state": {"method": "r²SCAN", "program": "our DFT code", "energy_above_hull_meV_per_atom": 2, "magnetic_order": "antiferromagnetic"}, "run_times": {"this_property": ["Our DFT code, r²SCAN single point with Bader charges (16 atoms, 480 k-points, spin-polarised): 4.6 min on 16 vCPUs (Intel Xeon)."]}}